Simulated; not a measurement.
{"title": "Ligand's substitution by a radical, on α-cristobalite SiO₂(101) with 4.9 single silanols per nm²: first SiMe₂(NMe₂)₂ binds at O–H and loses NMe₂ as HNMe₂; and in this step the radical O replaces the grafted group's Me, which leaves as a radical", "sort": "ligand's substitution by a radical", "process": "Steps of this sort occur in a plasma's half-cycle of atomic layer deposition. These molecules and this surface are one of many combinations that were calculated for comparison, and need not be a working process.", "equation": "O–SiMe₂(NMe₂)* + O → O–SiOMe(NMe₂)* + Me", "notation": "A star marks what is bound to the surface. The atoms before a grafted atom count the surface's hydrogens that its ligands have taken, and it may be bonded to more. Me is methyl and NMe₂ is dimethylamido.", "surface": "α-cristobalite SiO₂(101) with 4.9 single silanols per nm², carrying the product of O–H* + SiMe₂(NMe₂)₂ → O–SiMe₂(NMe₂)* + HNMe₂. Its Si atom is bonded to one O of the face's own", "molecules": ["SiMe₂(NMe₂)₂, bis(dimethylamino)dimethylsilane", "O, oxygen atom"], "series": [{"series": "on α-cristobalite SiO₂(101) with 4.9 single silanols per nm²: first a precursor of Si binds at O–H and loses NMe₂ as HNMe₂; and in this step the radical O replaces the grafted group's Me, which leaves as a radical", "what_changes": "the rest of the precursor", "here": "SiMe₂(NMe₂)₂"}, {"series": "on α-cristobalite SiO₂(101) with 4.9 single silanols per nm²: first SiMe₂(NMe₂)₂ binds at O–H and loses NMe₂ as HNMe₂; and in this step the radical O replaces the grafted group's L, which leaves as a radical", "what_changes": "which ligand L reacts", "here": "Me"}, {"series": "on α-cristobalite SiO₂(101) with 4.9 single silanols per nm²: first SiMe₂(NMe₂)₂ binds at O–H and loses NMe₂ as HNMe₂; and in this step the radical R replaces the grafted group's Me, which leaves as a radical", "what_changes": "the radical R", "here": "O"}], "method": {"slab": "The slab was cut from the bulk crystal, with two sheets of tetrahedra. Its lowest layers are held at the bulk's places, and their cut bonds are capped with H. Its top was annealed with the learned potential PET-MAD-S 1.6, and r²SCAN+rVV10 then chose among several forms. The cell has r²SCAN+rVV10's own lattice constants. For this record DFT relaxed all but the 40 held atoms of the slab's 129 (Si₃₃C₄H₂₇NO₆₄), in a periodic cell of 12.86 by 12.86 Å at 99° (1.63 nm²) that is 25 Å high. Any DFT that went into making the slab beforehand, as for its lattice constants, was done in our DFT code, another plane-wave PAW code.", "dft": "Plane-wave PAW DFT in VASP 6.6.1, with a cutoff of 500 eV, the Γ point alone, Gaussian smearing of 0.01 eV and a dipole correction. Each gas is one molecule in a box, at the same cutoff. The PAW datasets are VASP's C_GW_new, H_GW, N_GW_new, O_GW_new and Si, whose projectors are applied in real space on slabs. Structures were converged on r²SCAN+rVV10's own forces, to 0.03 eV/Å unless a doubt says otherwise, by our optimiser, in which a learned potential only chooses the next point. Each energy is then a single point from a fresh start, with its total moment held at a whole number. Where a closed shell on a slab had orbitals that polarise easily, or a narrow gap, a start with opposed moments was tried too, and a triplet if that won, if the gap was narrow or, in r²SCAN+rVV10, if one atom had filled and empty levels close together. A molecule with a small gap was tried at other total moments. Other methods began from r²SCAN+rVV10's moments, and on a slab kept an open shell's total. The lowest state is given, and that search can miss a lower one. The values in HSE06-D3(BJ), rev-vdW-DF2 and RPBE are such single points on r²SCAN+rVV10's structures, and not those methods' own minima or saddles. RPBE has no dispersion term, so can put a state that dispersion binds, as it does a large adsorbed molecule, far too high. Short launches in RPBE start each run, seed its spins, and print the charges of r²SCAN+rVV10's orbitals, which they then hold still. Their energies and forces, of which VASP can warn, aren't used.", "search": "Paths were searched with the potential PET-MAD (PET-MAD-S 1.6, learned from r²SCAN without spin), with D3(BJ) added. From 2 choices of reacting atoms it relaxed 160 poses with the bonds half made, tried to climb from 0 of them to saddles, and drove the bonds from 52 other starts, and found 0 paths. A path, or another reaction altogether, may exist.", "zero_point_terms": "They are harmonic, from the vibrations of 12 atoms at and around the reacting bonds, with all the others held. Each is for r²SCAN+rVV10's own states, and needn't suit a method whose value is between others. DFT's are from central differences of 0.03 Å, which soften the turning of an X–H, so that a free H₂'s or HF's reads up to about 200i cm⁻¹. "}, "known_errors": ["This sort of step hasn't been checked against measurements. Where 17 of our saddles' energies from the gas were set against experiments, mostly for small molecules on silicon and metals, r²SCAN+rVV10 was off by 0.38 eV on average (70% of their mean size), and too low in 16. On the same structures the error was 0.30 eV (55%) in rev-vdW-DF2, 0.28 eV (51%) in RPBE. These checks, and any counts of repeated searches, are from calculations in our DFT code, another code. On our DFT code's structures for 81 cases, VASP's barriers and energies differed from that code's by a mean 0.016 eV in r²SCAN+rVV10 (1.4% of their mean size), by 0.009 eV or less in HSE06-D3(BJ) and RPBE (under 1%), and by 0.031 eV in rev-vdW-DF2 (3%). In the 38 quickest of 64 cases that were repeated whole, r²SCAN+rVV10's values differed by a median 0.013 eV (1%). But three of those searches ended with another path or site, and had values up to fourfold, or 1.5 eV, apart.", "In 97 random steps of this kind, searched with one potential, a second search with twice the tries found a path more than 0.1 eV lower, or one with no barrier, in 16, where barriers averaged 0.9 eV. Three slower ones hadn't ended, and neither search can find a mechanism that wasn't among its routes.", "In our DFT code, a finer k-mesh moved barriers and reaction energies by under 0.01 eV on average (under 1%), and by 0.17 eV at most.", "Energies are electronic ones, extrapolated to no smearing, with no zero-point, thermal or entropy terms and no spin–orbit coupling. They hold for this slab and coverage, and the slab's size wasn't varied for this case."], "reacting_bonds": {"where_the_product's_search_began": "at the grafted Si", "bonds_to_form": ["Si112–O130"], "bonds_to_break": ["Si112–C117"]}, "outcome": "No path for this step was found, so the barrier is unknown. One search ended thus: “The search with the potential found no path.” The product is the lowest that a separate search with the potential found, relaxed by DFT. Another try, which DFT followed, gave no path either.", "values": [{"quantity": "barrier", "definition": "No path was found.", "eV": null}, {"quantity": "reaction energy", "definition": "The energy of the products apart less that of the reactants apart. It's negative where the step releases energy.", "eV": {"r²SCAN+rVV10": -2.36, "HSE06-D3(BJ)": -1.95, "rev-vdW-DF2": -2.28, "RPBE": -2.09}, "agreement": "The slab's 3 methods with dispersion agree on the sign, and span 0.41 eV, or 17% of r²SCAN+rVV10's value. RPBE, without dispersion, has the same sign as r²SCAN+rVV10.", "zero_point_term_to_add_eV": {"r²SCAN+rVV10": -0.1}}], "notes": ["HSE06-D3(BJ)'s exact exchange is on VASP's coarser grid (PRECFOCK = Fast). "], "states": {"about": "All of these are r²SCAN+rVV10's, unless a key names another method. An atom's number is its place in the cell, and a bonded neighbour is any atom within about 1.3 times the sum of the covalent radii, which at a saddle can be a mere contact. Stiff vibrations are the harmonic ones above 1300 cm⁻¹, of the atoms around the reacting bonds alone. An atom's moment is that within its Voronoi cell. A slab's gap and edges are those of the whole thin slab at its k-points, surface states and underside included, so they aren't the material's own. Where a molecule has no bound empty level, its LUMO is a state of its box. The dipole is the whole cell's, and is positive where its positive end is on top. Bader's charges are from VASP's smooth valence density, in basins that critic2 found, and in tests lay up to 0.23 e from those of our DFT code (about 6% of Si's, and 10% of H's). ", "in_order": [{"state": "the surface before the step", "is": "a minimum", "lengths_Å": {"Si112–C117": 1.85}, "bonded_neighbours_Å": {"Si112": "O105 1.64, N122 1.76, C117 1.85, C113 1.85", "C117": "H118 1.09, H119 1.09, H120 1.10, Si112 1.85"}, "bader_charges_e": {"Si112": 2.97, "C117": -0.76}, "gap_eV": {"r²SCAN+rVV10": 5.13, "HSE06-D3(BJ)": 5.95}, "band_edges_from_the_vacuum_eV": {"r²SCAN+rVV10": {"highest_filled": -6.13, "lowest_empty": -1.0}, "HSE06-D3(BJ)": {"highest_filled": -6.82, "lowest_empty": -0.87}}, "dipole_e_Å": 0.47}, {"state": "the arriving gas", "is": "an atom of O", "bonded_neighbours_Å": {"O130": "none"}, "bader_charges_e": {"O130": 0.0}, "moments_muB": {"molecule": 2.0, "O130": 2.0}}, {"state": "the surface after the step", "is": "a minimum", "lengths_Å": {"Si112–O130": 1.56}, "stiff_vibrations_per_cm": [1436, 1442, 3026, 3102, 3119], "bonded_neighbours_Å": {"Si112": "O130 1.56, O105 1.64, C113 1.85, N122 1.87", "O130": "Si112 1.56"}, "bader_charges_e": {"Si112": 3.06, "O130": -1.53}, "moments_muB": {"cell": 1.0, "N122": 0.75}, "gap_eV": {"r²SCAN+rVV10": 1.62, "HSE06-D3(BJ)": 2.77}, "band_edges_from_the_vacuum_eV": {"r²SCAN+rVV10": {"highest_filled": -6.83, "lowest_empty": -5.21}, "HSE06-D3(BJ)": {"highest_filled": -7.64, "lowest_empty": -4.87}}, "dipole_e_Å": 0.52}, {"state": "the leaving gas", "is": "a molecule of CH₃", "stiff_vibrations_per_cm": [1389, 1393, 3106, 3293, 3295], "bonded_neighbours_Å": {"C117": "H119 1.08, H118 1.08, H120 1.08"}, "bader_charges_e": {"C117": -0.16}, "moments_muB": {"molecule": 1.0, "C117": 0.73}, "homo_lumo_gap_eV": {"r²SCAN+rVV10": 3.83, "HSE06-D3(BJ)": 4.4}}]}, "structures": {"about": "Positions in Å of the reacting groups and the atoms that hold them, with the vacuum along +z. The slab is periodic in its plane, so two bonded atoms may be printed a cell apart. The minima and saddles are r²SCAN+rVV10's.", "the surface before the step": "O105 4.87 11.58 14.19; Si112 4.32 11.85 15.71; C113 5.53 11.08 16.88; C117 4.08 13.66 15.99; H118 3.86 13.90 17.04; H119 3.28 14.08 15.37; H120 5.01 14.19 15.73; N122 2.75 11.04 15.81", "the surface after the step": "O105 4.92 11.67 14.29; Si112 5.86 10.99 15.46; C113 5.02 11.30 17.08; N122 7.29 12.19 15.47; O130 6.45 9.58 15.19"}, "run_times": ["search for the lowest product with the learned potential PET-MAD and D3(BJ), 2 runs (130 to 139 atoms): 437 to 1,372 s each on 16 vCPUs (AMD EPYC, Intel Xeon).", "first guesses at the step's saddles with the learned potential PET-MAD and D3(BJ) (139 atoms): 609 s on 16 vCPUs (AMD EPYC).", "relaxations with a learned potential, and not DFT (129 atoms): 42 s on one shared H100.", "checks of the proposed structures with the learned potential PET-MAD and D3(BJ) (139 atoms): 58 s on 8 vCPUs (Intel Xeon).", "r²SCAN+rVV10 relaxation in VASP, with the learned potential PET-MAD choosing the steps (112 atoms): 765 s on 16 vCPUs (AMD EPYC).", "r²SCAN+rVV10 single point in VASP, after a rough start in RPBE, 9 runs (112 to 129 atoms): 275 to 594 s each on 32 vCPUs (AMD EPYC).", "r²SCAN+rVV10 relaxation of a molecule in VASP, with the learned potential PET-MAD choosing the steps, 3 runs (1 to 27 atoms): 120 to 2,303 s each on 8 vCPUs (AMD EPYC).", "r²SCAN+rVV10 single point of a molecule in VASP, after a rough start in RPBE, 3 runs (1 to 27 atoms): 254 to 421 s each on 8 vCPUs (AMD EPYC).", "r²SCAN+rVV10 relaxation in VASP, with the learned potential PET-MAD choosing the steps, 8 runs (126 to 129 atoms): 314 to 3,315 s each on 32 vCPUs (AMD EPYC, Intel Xeon).", "search for the step's paths with the learned potential PET-MAD and D3(BJ) (130 atoms): 3,085 s on 16 vCPUs (Intel Xeon).", "rev-vdW-DF2 single point of a molecule in VASP, after a rough start in RPBE, 2 runs (1 to 4 atoms): 161 to 205 s each on 8 vCPUs (AMD EPYC).", "RPBE single point of a molecule in VASP, after a rough start in RPBE, 2 runs (1 to 4 atoms): 84 to 118 s each on 8 vCPUs (AMD EPYC).", "HSE06-D3(BJ) single point of a molecule in VASP, after a rough start in RPBE, 2 runs (1 to 4 atoms): 79 to 144 s each on 8 vCPUs (AMD EPYC).", "rev-vdW-DF2 single point in VASP, after a rough start in RPBE, 2 runs (126 to 129 atoms): 381 to 425 s each on 16 vCPUs (Intel Xeon).", "RPBE single point in VASP, after a rough start in RPBE, 2 runs (126 to 129 atoms): 339 to 381 s each on 16 vCPUs (Intel Xeon).", "HSE06-D3(BJ) single point in VASP, after a rough start in RPBE, 2 runs (126 to 129 atoms): 507 to 545 s each on 32 vCPUs (AMD EPYC, Intel Xeon).", "r²SCAN+rVV10 force constants by finite differences in VASP, 2 runs (126 to 129 atoms): 5,668 to 7,569 s each on 32 vCPUs (AMD EPYC).", "r²SCAN+rVV10 force constants by finite differences in VASP, 2 runs (1 to 4 atoms): 680 to 2,516 s each on 8 vCPUs (AMD EPYC).", "r²SCAN+rVV10 search for saddles and their ends in VASP, with the learned potential PET-MAD choosing the steps (130 atoms): 86,752 s on 32 vCPUs (AMD EPYC)."]}